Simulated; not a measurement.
{"formula": "BaAu2P", "space_group": "I-4m2", "property": "optical response and colour of a metal", "method": {"name": "r²SCAN+rVV10", "program": "dft", "known_error": "In our tests on 21 metals, its reflectance near 633 nm missed the measured one by 4 percentage points in the median, but by 19 to 28 in copper, TiN and AuAl₂, and in an earlier test by 38 in VN."}, "notes": ["The spectrum is that of independent particles, without local fields or spin–orbit coupling. The free electrons' damping isn't calculated, but taken as 0.1 eV. The transitions between bands are smeared by 0.1 eV, and their lifetimes, which would smooth peaks and dips, are left out.", "A reflectance is a flat surface's at normal incidence, and the colour is that of its mirror reflection in daylight. They and ε are means over polarisations. The film is free-standing and has that mean ε, and the sunlight is AM1.5G. The sphere is far smaller than the wavelength, and a value for a range is a mean over photon energy. The dip is the lowest clear local minimum from 390 to 750 nm, and its place is only rough.", "r²SCAN+rVV10 puts the filled d bands of Au too high, so any transitions from them begin too low, in a true metal by some tenths of an eV.", "The lowest plasmon is taken as the first energy at which ε₁ rises through zero with an ε₂ under 2, or under 5 if that zero is sharp. The strongest peak of energy loss can lie far higher. Over 8 eV ε₁ often grazes zero, so the plasmon can be many eV wide, and another zero could have counted. Its energy hasn't been tested against measurement."], "values": {"unscreened_plasma_energy_of_free_electrons_eV": 3.32, "least_unscreened_plasma_energy_over_polarisations_eV": 2.77, "polarisation_of_plasmon_and_onset": "along c", "lowest_plasmon_eV": 11.99, "interband_onset_eV": null, "reflectance_percent": {"450 nm": 47, "550 nm": 34, "633 nm": 27, "650 nm": 27}, "permittivity_at_633_nm": {"ε1": 8.6, "ε2": 4.3}, "dip_in_reflectance": {"wavelength_nm": 670, "reflectance_percent": 27}, "interband_ε2": {"0.5 eV": 6.4, "0.75 eV": 5.0, "1 eV": 4.9, "1.25 eV": 5.2, "1.5 eV": 6.5, "2 eV": 3.9, "3 eV": 17, "5 eV": 6.3}, "colour_CIELAB": {"L*": 65, "a*": -3, "b*": -15, "C*": 15}, "sunlight_absorbed_by_an_opaque_piece_percent": 63, "daylight_through_a_10_nm_film_percent": 48, "width_of_hyperbolic_range_eV": 0.13, "absorption_of_a_small_sphere_in_water_um2_per_um3": {"400 to 700 nm": 7.6, "700 to 1350 nm": 8.7}, "mean_interband_ε2_from_800_to_2500_nm": 5.5}, "structure": {"cell": {"a": 4.431, "c": 9.879}, "sites": [["Ba", "2a", 0, 0, 0], ["Au", "4e", 0, 0, 0.3515], ["P", "2c", 0, 0.5, 0.25]], "relaxed_in": "r²SCAN+rVV10", "starting_structure": "a calculated one from the Alexandria database"}, "ground_state": {"method": "r²SCAN+rVV10", "program": "dft", "energy_above_hull_meV_per_atom": 33, "magnetic_order": "none"}, "notes_on_the_results": {"notes": ["The free electrons' plasma energy is 3.32 eV (2.8 across c and 4.2 along c). The plasmon is given for light polarised along c, where the crystal conducts best. That polarisation's ε₁ first rises through zero at 1.21 eV, but with an ε₂ of 3.7 that is too damped to count as a plasmon. With such a loss a zero counts only if its width is under a fifth of its energy, and this one's width is 0.26 eV, which depends on the assumed damping. The lowest zero that is sharp, or has little loss, is the plasmon at 11.99 eV.", "Up to 8 eV, the mean ε₂ of the transitions between bands has local peaks of 6.4 at 0.6 eV, 6.6 at 1.5 eV, 18 at 2.8 eV and 5.0 at 7.0 eV. For light polarised along c, the ε₂ of the transitions between bands is already over 1 at 0.3 eV, the lowest energy that is looked at, so no onset is given. A clear window, in which it stays under 1 just above the plasmon, is looked for only where the plasmon lies under 5 eV.", "At 633 nm, depending on the polarisation, it reflects 30% across c and 22% along c, a contrast of 9 points by the unrounded values.", "Between 0.5 and 5 eV, a small sphere of it in water absorbs with its most prominent peak at 1.10 eV, where its cross-section for each volume is 14 μm² per μm³ and ε is −3.2 + 3.7i for the polarisation that absorbs most. By 5 eV that cross-section has risen further, to 69. The sphere's plasmon needs ε₁ near −3.5 and a small ε₂.", "From 0.95 eV to 1.08 eV the crystal is hyperbolic: ε₁ is negative for one polarisation and positive for another, and in both larger in size than ε₂. The loss matters least at 1.00 eV, where ε is 7.2 + 6.9i across c and −6.7 + 4.3i along c. Its lower end is set by the positive ε₁, and just beyond it ε is 6.2 + 6.3i across c. Its upper end is set by the negative ε₁, and just beyond it ε is −3.6 + 3.8i along c."]}, "run_times": {"this_property": ["r²SCAN+rVV10 single point with independent-particle optics (4 atoms, 600 k-points, 61 bands, k·p interpolation between the k-points): 24 s on 4 vCPUs (AMD EPYC)."]}}